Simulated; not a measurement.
{"formula": "AuI", "space_group": "P4_2/ncm", "property": "relaxed structure and ground state", "method": {"name": "optB86b-vdW", "program": "VASP 6.6.1", "in_general": "The crystal is relaxed with density functional theory in VASP, a plane-wave PAW code, using optB86b-vdW, a nonlocal van der Waals functional, with spin. DFT starts from a learned potential's guess (PET-MAD or PET-OMat) where that lies near the starting structure, and from the starting structure too where the guess goes far. A few collinear magnetic orders are tried wherever a moment survives, and the relaxation keeps the starting symmetry unless such an order lowers it. All this is at 0 K, for perfectly ordered crystals, without zero-point energy, spin–orbit coupling or a Hubbard U. VASP gives the energies, forces and stresses, and our own optimiser moves the atoms and the cell, with the stress corrected for the finite cutoff.", "caveats": ["Spin–orbit coupling, which is left out, may narrow this gap. In our tests on 207 iodides, pooled over methods from PBE and r²SCAN to hybrids and G₀W₀, it took 0.2 eV off the gap in the median, and up to 0.5."]}, "structure": {"origin_choice": 2, "cell": {"a": 4.261, "c": 14.075}, "sites": [["Au", "4c", 0, 0, 0.5], ["I", "4e", 0.25, 0.25, 0.1547]], "relaxed_in": "optB86b-vdW", "starting_structure": "a measured one from the Crystallography Open Database", "before_relaxation": {"space_group": "P4_2/ncm", "origin_choice": 2, "cell": {"a": 4.35, "c": 13.73}, "sites": [["Au", "4c", 0, 0, 0.5], ["I", "4e", 0.25, 0.25, 0.153]]}}, "values": {"volume_Å3_per_atom": 31.95, "density_g_per_cm3": 8.42, "formation_energy_eV_per_atom": 0.008, "band_gap_eV": 1.27, "least_direct_gap_eV": 1.57, "magnetic_order": "none"}, "measured": ["Measured at an unlisted temperature: a = 4.350 Å and c = 13.730 Å (Wyckoff, Crystal Structures, volume 1, 1963; COD 9008986). The relaxed volume is 1.6% smaller. In the measured cell, the relaxed fractional coordinates put every atom within 0.03 Å of its measured place."], "notes_on_the_results": {"notes": ["Relaxed AuI: space group P4_2/ncm, 8 atoms in the primitive cell, 31.95 Å³ per atom, 8.42 g/cm³", "Neighbours: Au has 2 I at 2.65 Å (180° apart) and 4 Au at 3.01 Å. I has 2 Au at 2.65 Å (69° apart).", "The strongest bonds, judged by their lengths, form layers, and the shortest contact between those is I–I at 4.04 Å.", "Formation energy: 0.008 eV per atom, from fcc Au (space group Fm-3m) and solid I₂ (space group Cmce).", "Magnetism: no moments survive from a start with parallel spins.", "Band gap (optB86b-vdW): 1.27 eV, indirect, from Γ to a point near k = (0.47, 0, 0). The least direct gap is 1.57 eV, at Γ. Spin–orbit coupling, which is left out, may narrow this gap. In our tests on 207 iodides, pooled over methods from PBE and r²SCAN to hybrids and G₀W₀, it took 0.2 eV off the gap in the median, and up to 0.5. Here k is in the reciprocal axes of the conventional cell."]}, "run_times": {"this_calculation": ["VASP, optB86b-vdW single point (8 atoms, 18 k-points, spin-polarised, light settings): 34 s on 16 vCPUs (AMD EPYC).", "The learned potential PET-OMat, finite-difference Hessian to precondition DFT's relaxation, 2 runs (8 atoms): 9 s each on 4 vCPUs (Intel Xeon).", "VASP, optB86b-vdW relaxation, 2 runs (8 atoms): 1.9 min (18 k-points, 5 steps) and 3.7 min (100 k-points, 3 steps) on 16 vCPUs (AMD EPYC).", "VASP, optB86b-vdW single point with band energies (8 atoms, 32 k-points, bands at 75 k-points): 2.0 min on 16 vCPUs (AMD EPYC).", "Together these used 2.2 vCPU-hours."]}}